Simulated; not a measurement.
{"formula": "Rb2BaU2S7", "space_group": "I4/mmm", "property": "magnetic ground state among collinear orders", "method": {"name": "r²SCAN+rVV10", "program": "dft", "known_error": "On compounds of Ce, Yb and the actinides in our tests, it told rightly whether a magnet has a net moment or is an antiferromagnet in 29 of 41, and gave moments to 30 of 43 that have no magnetic order. Its competing phases and elements may have used any of our builds. Put on one zero, their energies agreed within 0.13 meV per atom in nine of ten, but about one magnetic run in fifty ended in another state."}, "notes": ["The moments are spins alone, and a site's is that within a sphere whose radius is about 0.4 of its atom's shortest bond.", "A label such as S2 counts that element's sites, in the structure's order.", "The values with spin–orbit coupling rest on a further run, with no atom moved and the spins started along c. All the others leave it out. A small change in an actinide's spin doesn't show that the coupling matters little.", "A partly filled 5f shell has several states in r²SCAN, and a calculation can end in one that is up to 0.1 eV per atom above the lowest, with another gap and another ranking of the magnetic orders.", "The moments on uranium are the spins alone, without the orbital moment, which opposes the spin and is usually as large or larger. The real moments on uranium, and their order, may be quite different, or they may vanish.", "r²SCAN puts the filled 5f levels of uranium too high and the empty ones too low, so the real gap may be much wider than r²SCAN's.", "With spin–orbit coupling a gap in r²SCAN+rVV10 is usually too narrow, so it needn't be nearer the real one than the gap without."], "caution": "Some of these results are doubtful; see the notes after them.", "values": {"magnetic_order": "antiferromagnetic", "kind_of_order_is_decided_in_this_method": false, "net_moment_μB_per_formula_unit": 0.0, "site_moments_μB": {"U": [1.15, -1.15], "S2": [0.06, -0.06]}, "with_spin_orbit": {"sizes_of_spin_moments_μB": {"U": 1.05}}, "without_it_on_the_same_k_points": {"sizes_of_spin_moments_μB": {"U": 1.15}}, "list_of_orders_from_another_structure_or_filling": [{"order": "the ground state's order (spins opposed in all of the U–U pairs at 5.21 Å, all at 5.22 Å and half at 8.86 Å)", "energy_meV_per_magnetic_atom": -289}, {"order": "spins opposed in half of the U–U pairs at 5.21 Å, all at 5.22 Å and half at 8.86 Å", "energy_meV_per_magnetic_atom": -285}, {"order": "spins opposed in none of the U–U pairs at 5.21 Å, all at 5.22 Å and all at 8.86 Å", "energy_meV_per_magnetic_atom": -281}, {"order": "spins opposed in none of the U–U pairs at 5.21 Å, all at 5.22 Å and none at 8.86 Å", "energy_meV_per_magnetic_atom": -281}, {"order": "parallel spins", "energy_meV_per_magnetic_atom": 0}]}, "structure": {"cell": {"a": 5.205, "c": 26.558}, "sites": [["Rb", "4e", 0, 0, 0.1845], ["Ba", "2a", 0, 0, 0], ["U", "4e", 0, 0, 0.4017], ["S", "2b", 0, 0, 0.5], ["S", "4e", 0, 0, 0.3094], ["S", "8g", 0, 0.5, 0.0879]], "relaxed_in": "r²SCAN+rVV10", "starting_structure": "a calculated one from the Alexandria database"}, "ground_state": {"method": "r²SCAN+rVV10", "program": "dft", "energy_above_hull_meV_per_atom": 0}, "notes_on_the_results": {"notes": ["By their coarse meshes of k-points, the list's energies can be several meV off.", "The runs in the list of orders had another structure, spin state or filling of the orbitals than the ground state, so their energies don't measure the coupling of its spins.", "Spins are opposed in all of the U–U pairs at 5.21 Å and in all at 5.22 Å. The pairs that S bridges at over 140° are U–S–U at 5.21 Å (168°) and 5.22 Å (180°), all opposed.", "This is the lowest state found from ten collinear starts. The list's distances and energies, per U, are from rougher runs with fewer k-points, on the structure relaxed from parallel spins. With the full k-points, and relaxed only where that promised a gain, this state lies 289 meV per U below parallel spins. Relaxing this order promised next to no gain, so its structure is the one to which the parallel start relaxed. The list leaves out further states, from −278 up. In the list, the state at 0 is a metal.", "Its orders lie further apart than couplings of spins could put them, mostly by their fillings of the 5f orbitals, so the order is in doubt."]}}